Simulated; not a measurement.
{"title": "Selective deposition: a molecule's loss from a full layer of iPrOH [isopropanol] on bare Mo(110), by H₂ [hydrogen]", "notation": "A star marks what is bound to the surface. Where an atom or a bond is called the face's, it may be the layer's.", "scope": "Only a few sorts of loss were searched, and “the by-product” is whatever leaves the layer. The co-reactant has to react within the layer. Any that splits elsewhere on the metal and diffuses in is left out. No other isomer of what leaves was searched.", "series": [{"series": "Selective deposition: a molecule's loss from a layer of iPrOH [isopropanol] on each surface, by H₂ [hydrogen]", "what_changes": "the surface"}, {"series": "Selective deposition: a molecule's loss from a layer of each inhibitor on bare Mo(110), by H₂ [hydrogen]", "what_changes": "the inhibitor"}, {"series": "Selective deposition: a molecule's loss from a layer of iPrOH [isopropanol] on bare Mo(110), by each co-reactant", "what_changes": "the co-reactant"}], "method": {"slab": "The slab was cut from the bulk crystal, with 4 atomic layers. The lowest 2 are held at the bulk's places. Its pattern was then repeated in a wider cell. It carries a layer of C₃H₇O from iPrOH, held by O–Mo bonds (iPrOH → C₃H₇O* + ½ H₂), with 6 in the cell, or 3.9 per nm². Learned potentials proposed that packing, and it's full by our own criterion. For each sort of loss up to three molecules were tried, from the half that the potential finds better held (or the nearest pairs, for a disulfide), and the easiest is given. A weaker one may go sooner, and the last ones later. For this record DFT relaxed all but the 44 held atoms of the slab's 154 (Mo₈₈C₁₈H₄₂O₆), in a periodic cell of 12.96 by 13.34 Å at 117° (1.54 nm²) that is 27.5 Å high.", "dft": "Plane-wave PAW DFT, with a cutoff of 540 eV (around which the plane waves fade out), a 2×2 mesh of k-points shifted from Γ by 0.5 and 0.5 of a step, Gaussian smearing of 0.2 eV and a dipole correction. Each gas is one molecule in a box, at the same cutoff. Structures were converged on r²SCAN+rVV10's own forces, to 0.03 eV/Å unless a doubt says otherwise, by our optimiser, in which a learned potential only chooses the next point. Each energy is then a single point with a search for lower electronic states, magnetic ones included. The values in optB88-vdW, rev-vdW-DF2 and RPBE are such single points on r²SCAN+rVV10's structures, and not those methods' own minima or saddles. RPBE has no dispersion term, so can put a state that dispersion binds, as it does a large adsorbed molecule, far too high.", "search_for_poses": "The bound state is the lowest unreacted one that the searches for reactions met, so only places near the reacting sites were tried.", "search_for_reactions": "The sorts of reaction were chosen by rule, from the molecule's groups and the face's sites. Each was searched with the potential PET-MAD (PET-MAD-S 1.6, learned from r²SCAN without spin), with D3(BJ) added, from many docked starts at a few sites of each kind, by climbing from half-made bonds and by driving them. DFT followed the likeliest paths of the likeliest sorts, going by their tops and by how firmly their products are held. A product is its own path's, and a lower one may lie at another site. A saddle has a negative curvature in DFT, and was followed down on both sides. No barrier was searched for between the gas, the bound state and a path's own start. A lower path, or another reaction altogether, may exist.", "warnings": "The optimiser's points go through the program's interface for dynamics, which can warn of a trajectory's energy whenever the search jumps to an unrelated structure. A real change of electronic state at a given structure shows against its single point, and is then listed as a doubt.", "states": "All of these are r²SCAN+rVV10's, unless a key names another method. An atom's number is its place in the cell, and a bonded neighbour is any atom within about 1.3 times the sum of the covalent radii, which at a saddle can be a mere contact. Energies count from the surface before the step, with any arriving gas far away. An imaginary wavenumber is from DFT's curvature along a direction that the optimiser's model gave, so its size is a lower limit. Where a molecule has no bound empty level, its LUMO is a state of its box. The dipole is the whole cell's, and is positive where its positive end is on top. Lists of vibrations hold the other atoms still, and so can give a smaller imaginary one. Positions are those of the molecule and the atoms that hold it, with the vacuum along +z."}, "known_errors": ["This method's transition states missed our check against measurements: r²SCAN+rVV10 put 18 of 19, mostly of small molecules on silicon and metals, lower against the gas than experiments do, and was off by 0.38 eV on average (76% of their mean size, or 3.7 decades in a rate at 250 °C), and rev-vdW-DF2 by 0.30 eV (59%). A second check judged r²SCAN+rVV10's mean errors by pass marks that we fixed beforehand. Its measurements are mostly of small molecules, and its desorptions mostly of weakly bound ones, near 200 K. The 55 free-energy barriers to desorption from metals were 22% off, mostly too high, which passes, but is no better than guessing one value for all (rev-vdW-DF2 was 30% off, mostly too low, and misses). Without Au and Ag r²SCAN+rVV10's error is 32%, which would miss. The 31 on bare oxides and graphite were 18% off, which passes (rev-vdW-DF2 was 29% off, and misses). The 20 prefactors of desorption were 1.5 decades off, mostly too high, which only just passes, but is no better than guessing one value for all. The 16 free-energy barriers to a first reaction on metals were 26% off, mostly too low, which misses (rev-vdW-DF2 was 26% off, mostly too low, and misses). The 14 free-energy barriers to a layer's decomposition on metals were 51% off, mostly too high, which misses, and is no better than guessing one value for all (rev-vdW-DF2 was 50% off, and misses). The worst was four times too high, in a perfect layer that left its fragments no free site, and 3 more layers gave no value. The 10 chances that a precursor reacts at a collision were 4.2 decades off, too high in 8, which misses, and is no better than guessing one value for all (rev-vdW-DF2 was 4.0 decades off, too high in 8, and misses). About half of those references are our estimates from the dose that saturates a face, whereas the calculation is for its best site. The 12 chances that H₂ or CH₄ reacts at a collision with a metal were 1.6 decades off, too high in 12, which passes (rev-vdW-DF2 was 1.0 decades off, too high in 10, and passes). The 43 full layers' densities were 27% off, which misses. On metals the outcome was right for 42 of 43 molecules that react on heating, and 18 of 27 that leave whole, which misses. Another 5 of its slowest cases hadn't ended. No rate was checked for a precursor of Mo, Ru or Hf, on a native oxide, or for any precursor on a layer.", "Outside the rates, energies are electronic ones, extrapolated to no smearing, with no zero-point, thermal or entropy terms and no spin–orbit coupling. They hold for this slab and coverage, and the slab's size wasn't varied for this case.", "The layer is one small, perfect patch, and its neighbours' rearranging adds noise to every energy. A molecule beside a gap, a step or an earlier loss may go much sooner. One that has made further bonds to the face or to its neighbours, which this layer leaves out, may go much later.", "These are calculated steps on ideal slabs, and no forecast of whether or where a film grows, even where the methods agree. A rule that we built on such steps called 22 of 50 published cases of selective deposition rightly (44%), where always saying “no selectivity” gets 25."], "doubts": ["Some of these results are doubtful; see the notes after them."], "binding": {"value": {"quantity": "adsorption energy, which is negative where it binds. With its sign turned it's the barrier to desorption, if none lies in the way of adsorption", "eV": {"r²SCAN+rVV10": -0.03, "optB88-vdW": -0.06, "rev-vdW-DF2": -0.04, "RPBE": 0.03}, "agreement": "The slab's 3 methods with dispersion agree on the sign, and span 0.03 eV."}, "held_by": "no bond or hydrogen bond, going by distances", "shortest_distances_Å": {"its H to the face's H": 2.63}, "states": {"the surface alone": {"bonded_neighbours_Å": {"H110": "C102 1.09", "H121": "C113 1.09"}, "bader_charges_e": {"H110": -0.01, "H121": -0.01}, "work_function_eV": 2.6, "dipole_e_Å": 1.92}, "the free molecule": {"bonded_neighbours_Å": {"H155": "H156 0.74", "H156": "H155 0.74"}, "bader_charges_e": {"H155": 0.0, "H156": 0.0}, "homo_lumo_gap_eV": {"r²SCAN+rVV10": 10.91}}, "the bound molecule": {"bonded_neighbours_Å": {"H110": "C102 1.09", "H121": "C113 1.09", "H155": "H156 0.74", "H156": "H155 0.74"}, "bader_charges_e": {"H110": -0.01, "H121": -0.01, "H155": -0.01, "H156": 0.01, "sum over the atoms from the gas": 0.0}, "work_function_eV": 2.59, "dipole_e_Å": 1.93}}, "vibrations": {"method": "r²SCAN+rVV10, harmonic, with imaginary wavenumbers written as negative", "moving_atoms": "H2", "zero_point_energy_less_the_reactants_eV": 0.04, "wavenumbers_per_cm": [4409, 159, 141, 127, 105, 92]}, "positions_Å": "C102 2.35 6.02 16.12; H110 2.49 5.94 17.20; C113 1.45 10.70 16.18; H121 1.89 10.45 17.14; H155 2.84 8.40 18.91; H156 3.06 8.30 18.20"}, "reactions": [{"sort": "the group's replacement by the co-reactant", "equation": "C₃H₇O* + H₂ → iPrOH + H*", "reacting_bonds": {"where_the_path's_search_began": "at a Mo atom bonded to ten Mo, for the first molecule that was tried", "bonds_to_form": ["H156–O92"], "bonds_to_break": ["H155–H156"], "pairs_that_the_search_drew_together": ["H155–Mo82"], "bonds_free_to_break_or_stay": ["O92–Mo76", "O92–Mo77", "O92–Mo81"]}, "outcome": "One saddle was found on the path.", "doubts": ["Some of these results are doubtful; see the notes after them."], "values": [{"quantity": "barrier, from the bound molecule to the highest saddle", "eV": {"r²SCAN+rVV10": 0.41, "optB88-vdW": 0.62, "rev-vdW-DF2": 0.5, "RPBE": 0.63}, "agreement": "The slab's 3 methods with dispersion span 0.21 eV, or 51% of r²SCAN+rVV10's value."}, {"quantity": "energy of the highest saddle, from the reactants apart", "eV": {"r²SCAN+rVV10": 0.38, "optB88-vdW": 0.56, "rev-vdW-DF2": 0.45, "RPBE": 0.66}, "agreement": "The slab's 3 methods with dispersion agree on the sign, and span 0.18 eV, or 47% of r²SCAN+rVV10's value. RPBE, without dispersion, has the same sign as r²SCAN+rVV10."}, {"quantity": "largest rise to a saddle on the path itself", "definition": "The energy of the saddle less that of the path's start.", "eV": {"r²SCAN+rVV10": 2.01, "optB88-vdW": 1.89, "rev-vdW-DF2": 1.86, "RPBE": 1.75}, "agreement": "The slab's 3 methods with dispersion span 0.15 eV, or 7% of r²SCAN+rVV10's value."}, {"quantity": "reaction energy with all the products on the surface, from the reactants apart", "eV": {"r²SCAN+rVV10": 0.25, "optB88-vdW": 0.37, "rev-vdW-DF2": 0.31, "RPBE": 0.32}, "agreement": "The slab's 3 methods with dispersion agree on the sign, and span 0.12 eV, or 48% of r²SCAN+rVV10's value. RPBE, without dispersion, has the same sign as r²SCAN+rVV10."}, {"quantity": "reaction energy with the by-product in the gas, from the reactants apart", "eV": {"r²SCAN+rVV10": 0.77, "optB88-vdW": 0.93, "rev-vdW-DF2": 0.72, "RPBE": -0.57}, "agreement": "The slab's 3 methods with dispersion agree on the sign, and span 0.21 eV, or 27% of r²SCAN+rVV10's value. RPBE, without dispersion, has the opposite sign to r²SCAN+rVV10."}, {"quantity": "desorption energy of the by-product, which includes the surface's relaxation afterwards, with no barrier searched for", "eV": {"r²SCAN+rVV10": 0.52, "optB88-vdW": 0.56, "rev-vdW-DF2": 0.41, "RPBE": -0.88}, "agreement": "The slab's 3 methods with dispersion agree on the sign, and span 0.15 eV, or 29% of r²SCAN+rVV10's value. RPBE, without dispersion, has the opposite sign to r²SCAN+rVV10."}], "states": [{"state": "the path's start", "is": "a minimum", "energy_eV": -1.63, "lengths_Å": {"H156–O92": 2.91, "H155–H156": 3.06, "H155–Mo82": 2.02, "O92–Mo76": 2.11, "O92–Mo77": 2.25, "O92–Mo81": 2.22}, "bonded_neighbours_Å": {"Mo76": "O92 2.11, 10 Mo at 2.59 to 3.20", "Mo77": "H156 1.89, O92 2.25, O114 2.32, 10 Mo at 2.74 to 3.21", "Mo81": "H155 1.92, O92 2.22, 10 Mo at 2.66 to 3.15", "Mo82": "H155 2.02, H156 2.05, 10 Mo at 2.58 to 3.19", "O92": "C90 1.45, Mo76 2.11, Mo81 2.22, Mo77 2.25", "H155": "Mo81 1.92, Mo86 1.99, Mo82 2.02", "H156": "Mo77 1.89, Mo82 2.05, Mo78 2.08"}, "bader_charges_e": {"Mo76": 0.21, "Mo77": 0.52, "Mo81": 0.35, "Mo82": 0.24, "O92": -1.19, "H155": -0.49, "H156": -0.48, "sum over the atoms from the gas": -0.97}, "work_function_eV": 2.62, "dipole_e_Å": 1.9, "other_bonds_since_the_reactants": "Mo77–H156, Mo78–H156, Mo81–H155, Mo82–H156 and Mo86–H155 formed"}, {"state": "the saddle", "is": "a saddle", "energy_eV": 0.38, "lengths_Å": {"H156–O92": 1.2, "H155–H156": 2.23, "H155–Mo82": 2.02, "O92–Mo76": 2.28, "O92–Mo77": 2.87, "O92–Mo81": 2.41}, "angles_deg": {"H155–H156–O92": 111, "Mo76–O92–H156": 104, "Mo77–O92–H156": 43, "Mo81–O92–H156": 69}, "imaginary_wavenumber_per_cm": 1165, "bonded_neighbours_Å": {"Mo76": "O92 2.28, 10 Mo at 2.59 to 3.23", "Mo77": "H156 2.15, O114 2.27, 10 Mo at 2.61 to 3.29", "Mo81": "H155 1.93, O92 2.41, 10 Mo at 2.66 to 3.29", "Mo82": "H155 2.02, 10 Mo at 2.63 to 3.24", "O92": "H156 1.20, C90 1.46, Mo76 2.28, Mo81 2.41", "H155": "Mo81 1.93, Mo86 1.99, Mo82 2.02", "H156": "O92 1.20, Mo77 2.15"}, "bader_charges_e": {"Mo76": 0.15, "Mo77": 0.18, "Mo81": 0.28, "Mo82": 0.12, "O92": -1.15, "H155": -0.49, "H156": 0.2}, "work_function_eV": 2.59, "dipole_e_Å": 1.93, "other_bonds_since_the_reactants": "Mo86–H155 formed"}, {"state": "the path's end", "is": "a minimum", "energy_eV": 0.25, "lengths_Å": {"H156–O92": 0.99, "H155–H156": 2.52, "H155–Mo82": 2.02, "O92–Mo76": 2.42, "O92–Mo77": 3.04, "O92–Mo81": 3.03}, "bonded_neighbours_Å": {"Mo76": "O92 2.42, 10 Mo at 2.61 to 3.23", "Mo77": "O114 2.29, 10 Mo at 2.60 to 3.26", "Mo81": "H155 1.93, 10 Mo at 2.62 to 3.26", "Mo82": "H155 2.02, 10 Mo at 2.63 to 3.21", "O92": "H156 0.99, C90 1.46, Mo76 2.42", "H155": "Mo81 1.93, Mo82 2.02, Mo86 2.05", "H156": "O92 0.99"}, "bader_charges_e": {"Mo76": 0.12, "Mo77": 0.12, "Mo81": 0.14, "Mo82": 0.07, "O92": -1.18, "H155": -0.51, "H156": 0.53}, "work_function_eV": 2.57, "dipole_e_Å": 1.94, "other_bonds_since_the_reactants": "Mo81–H155 and Mo86–H155 formed"}, {"state": "the surface after the step", "is": "a minimum", "lengths_Å": {"H155–Mo82": 2.02}, "bonded_neighbours_Å": {"Mo76": "10 Mo at 2.65 to 3.19", "Mo77": "O114 2.22, 10 Mo at 2.67 to 3.15", "Mo81": "H155 1.93, 10 Mo at 2.65 to 3.15", "Mo82": "H155 2.02, 10 Mo at 2.63 to 3.19", "H155": "Mo81 1.93, Mo82 2.02, Mo86 2.05"}, "bader_charges_e": {"Mo76": -0.08, "Mo77": 0.15, "Mo81": 0.13, "Mo82": 0.08, "H155": -0.51}, "work_function_eV": 2.81, "dipole_e_Å": 1.74, "other_bonds_since_the_reactants": "Mo81–H155 and Mo86–H155 formed"}, {"state": "the leaving gas", "is": "a molecule of C₃H₈O", "lengths_Å": {"H156–O92": 0.96}, "bonded_neighbours_Å": {"O92": "H156 0.96, C90 1.43", "H156": "O92 0.96"}, "bader_charges_e": {"O92": -1.11, "H156": 0.55}, "homo_lumo_gap_eV": {"r²SCAN+rVV10": 6.3}}], "vibrations_at_its_top": {"method": "r²SCAN+rVV10, harmonic, with imaginary wavenumbers written as negative", "moving_atoms": "C3H9O", "zero_point_energy_less_the_reactants_eV": 0.03, "wavenumbers_per_cm": [3112, 3097, 3087, 3078, 3032, 3009, 3003, 1485, 1468, 1462, 1457, 1392, 1388, 1369, 1343, 1257, 1204, 1181, 1159, 1100, 963, 948, 932, 911, 820, 810, 787, 495, 461, 388, 290, 237, 213, 174, 141, 120, 97, 85, -1167]}, "positions_Å": {"the saddle": "Mo76 5.32 1.11 12.68; Mo77 4.98 -1.74 12.60; Mo81 2.64 0.57 12.64; Mo82 2.37 -2.19 12.63; Mo86 0.03 0.06 12.64; C89 2.63 0.24 16.35; C90 4.06 0.51 15.91; C91 4.56 1.90 16.22; O92 4.18 0.28 14.47; H93 1.93 0.83 15.76; H94 2.38 -0.81 16.19; H95 2.51 0.48 17.40; H96 4.71 -0.22 16.39; H97 5.61 1.99 15.93; H98 4.00 2.63 15.64; H99 4.45 2.12 17.28; H155 1.57 -0.66 13.68; H156 3.76 -0.77 14.08", "the surface after the step": "Mo76 5.31 1.06 12.58; Mo77 4.94 -1.63 12.64; Mo81 2.68 0.57 12.60; Mo82 2.33 -2.18 12.60; Mo86 0.04 0.05 12.65; H155 1.65 -0.63 13.72"}, "notes_on_the_results": {"doubts": ["At the path's start H155–H156 parted already. No saddle was located for that, and one may lie higher."]}}], "rates": {"about": "Rates are by transition-state theory, from each named method's energies on r²SCAN+rVV10's structures, with a value for each temperature. The spread is the range of the methods' logarithms. rev-vdW-DF2 and optB88-vdW are close kin, so their agreement shows little. Gases are ideal, with their translation, rigid rotation, symmetry number and spin. Calculated vibrations are r²SCAN+rVV10's harmonic ones, of the whole molecule and of the surface's light atoms that it engages. A small imaginary one counts as real, and any under 50 cm⁻¹ is raised to that. Every site is taken to cover 0.2 nm², to match the calculated one, to ignore its neighbours and to trap each molecule that strikes it while it's empty. Desorption follows from that by detailed balance. “At once” marks a constant over kT/h, about 10¹³ s⁻¹, where this theory fails and no spread is given. A reaction's rate is how fast an unreacted site is converted for good, if that were its only reaction. A layer's group that leaves as a molecule counts as lost only once it's in the gas. The rate includes the wait for a molecule, so it can't exceed the collisions, and methods that all reach that limit may still differ on the barrier. Tunnelling, other conformers and a weakly bound molecule's free gliding are left out, so the spread isn't the whole error. These are single steps on an ideal face, and not rates of growth.", "celsius": [150, 250, 350, 450], "gas_pressure_Pa": 10, "log10_collisions_with_a_site_per_second": [5.3, 5.2, 5.2, 5.1], "the_whole_molecule": {"vibrations": "calculated", "entropy_of_adsorption_J_per_mol_K_at_250_C_and_1_bar": -60, "desorption": {"log10_prefactor_per_second_at_250_C": 12.1, "log10_rate_constant_per_second": {"r²SCAN+rVV10": [12.8, 12.7, 12.6, 12.5], "rev-vdW-DF2": [12.7, 12.6, 12.5, 12.4], "optB88-vdW": [12.4, 12.4, 12.3, 12.3], "spread": [0.4, 0.3, 0.3, 0.2]}}, "log10_share_of_sites_taken_if_it_did_not_react": {"r²SCAN+rVV10": [-7.5, -7.4, -7.4, -7.3], "rev-vdW-DF2": [-7.4, -7.4, -7.3, -7.3], "optB88-vdW": [-7.2, -7.2, -7.2, -7.1], "spread": [0.3, 0.2, 0.2, 0.2]}}, "reactions": [{"equation": "C₃H₇O* + H₂ → iPrOH + H*", "note": "Its path passes through a minimum at -1.63 eV in r²SCAN+rVV10, and its rate includes the wait there, with another state's vibrations standing in for that minimum's.", "vibrations": "calculated", "over_its_transition_state_from_the_bound_molecule": {"log10_prefactor_per_second_at_250_C": 9.7, "arrhenius_activation_energy_eV_at_250_C": {"r²SCAN+rVV10": 0.31, "rev-vdW-DF2": 0.4, "optB88-vdW": 0.53}, "log10_rate_constant_per_second": {"r²SCAN+rVV10": [6.0, 6.7, 7.2, 7.5], "rev-vdW-DF2": [5.0, 5.9, 6.5, 6.9], "optB88-vdW": [3.5, 4.7, 5.5, 6.1], "spread": [2.5, 2.0, 1.7, 1.4]}}, "log10_reverse_rate_constant_per_second": {"r²SCAN+rVV10": [12.5, 12.5, 12.5, 12.5], "rev-vdW-DF2": [12.3, 12.3, 12.4, 12.4], "optB88-vdW": [11.8, 11.9, 12.0, 12.1], "spread": [0.7, 0.6, 0.5, 0.4]}, "desorption_of_its_by_product": {"log10_prefactor_per_second_at_250_C": 17.2, "arrhenius_activation_energy_eV_at_250_C": {"r²SCAN+rVV10": 0.45, "optB88-vdW": 0.49}, "log10_rate_constant_per_second": {"r²SCAN+rVV10": [11.8, 12.8, "at once", "at once"], "rev-vdW-DF2": ["at once", "at once", "at once", "at once"], "optB88-vdW": [11.3, 12.4, "at once", "at once"]}}, "log10_chance_that_a_colliding_molecule_reacts_before_it_leaves": {"r²SCAN+rVV10": [-7.6, -6.1, -5.4, -5.0], "rev-vdW-DF2": [-7.7, -6.7, -6.0, -5.5], "optB88-vdW": [-9.6, -7.8, -6.9, -6.2], "spread": [2.0, 1.7, 1.5, 1.2]}, "log10_rate_per_site_per_second": {"r²SCAN+rVV10": [-11.3, -6.4, -3.1, -0.9], "rev-vdW-DF2": [-9.2, -4.9, -1.9, -0.4], "optB88-vdW": [-9.8, -5.2, -2.3, -1.1], "spread": [2.1, 1.5, 1.2, 0.7]}}]}, "notes_on_the_results": {"doubts": ["The layer is crowded, in that its weakest molecule gains 0.5 eV less than a lone one in r²SCAN+rVV10. Any one molecule's loss can relieve that, so a fast loss may only thin the layer."]}, "run_times": ["r²SCAN+rVV10 relaxation, with the learned potential PET-MAD choosing the steps, 8 runs (144 to 156 atoms): 400 to 1,332 s each on 16 vCPUs (AMD EPYC, Intel Xeon).", "r²SCAN+rVV10 single point, with a search for lower electronic states, 14 runs (144 to 156 atoms): 1,272 to 4,390 s each on 16 vCPUs (AMD EPYC, Intel Xeon).", "r²SCAN+rVV10 relaxation of a molecule in the DFT code, with the learned potential PET-MAD choosing the steps, 3 runs (2 to 12 atoms): 13 to 83 s each on 8 vCPUs (AMD EPYC, Intel Xeon).", "r²SCAN+rVV10 single point of a molecule in the DFT code, with a search for lower electronic states, 3 runs (2 to 12 atoms): 18 to 115 s each on 8 vCPUs (AMD EPYC, Intel Xeon).", "search for the step's paths with the learned potential PET-MAD and D3(BJ) (156 atoms): 5,379 s on 32 vCPUs (AMD EPYC).", "r²SCAN+rVV10 search for saddles and their ends in the DFT code, with the learned potential PET-MAD choosing the steps, 6 runs (156 atoms): 6,647 to 24,164 s each on 16 vCPUs (AMD EPYC, Intel Xeon).", "anneals by molecular dynamics, and relaxations with a learned potential, and not DFT, 2 runs (144 atoms): 66 to 87 s each on one shared H100.", "rev-vdW-DF2 single point of a molecule in the DFT code, with a search for lower electronic states, 3 runs (2 to 12 atoms): 10 to 50 s each on 8 vCPUs (AMD EPYC, Intel Xeon).", "optB88-vdW single point of a molecule in the DFT code, with a search for lower electronic states, 3 runs (2 to 12 atoms): 10 to 47 s each on 8 vCPUs (AMD EPYC, Intel Xeon).", "RPBE single point of a molecule in the DFT code, with a search for lower electronic states, 3 runs (2 to 12 atoms): 6 to 30 s each on 8 vCPUs (AMD EPYC, Intel Xeon).", "rev-vdW-DF2 single point, with a search for lower electronic states, 2 runs (154 to 156 atoms): 564 to 2,050 s each on 16 vCPUs (AMD EPYC, Intel Xeon).", "optB88-vdW single point, with a search for lower electronic states, 2 runs (154 to 156 atoms): 1,943 to 2,265 s each on 16 vCPUs (Intel Xeon).", "RPBE single point, with a search for lower electronic states, 2 runs (154 to 156 atoms): 742 to 2,142 s each on 16 vCPUs (Intel Xeon).", "rev-vdW-DF2 single points on 4 structures in the DFT code, with a search for lower electronic states, 2 runs (156 atoms): 2,439 to 7,990 s each on 16 vCPUs (AMD EPYC, Intel Xeon).", "optB88-vdW single points on 4 structures in the DFT code, with a search for lower electronic states, 2 runs (156 atoms): 4,162 to 4,868 s each on 16 vCPUs (Intel Xeon).", "RPBE single points on 4 structures in the DFT code, with a search for lower electronic states, 2 runs (156 atoms): 2,640 to 6,333 s each on 16 vCPUs (Intel Xeon).", "r²SCAN+rVV10 force constants by finite differences in the DFT code, 5 runs (144 to 156 atoms): 908 to 12,889 s each on 16 vCPUs (AMD EPYC, Intel Xeon).", "r²SCAN+rVV10 force constants by finite differences in the DFT code, 2 runs (2 to 12 atoms): 25 to 405 s each on 8 vCPUs (AMD EPYC, Intel Xeon)."]}